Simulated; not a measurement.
{"formula": "BaIn2O4", "space_group": "P2_1/m", "property": "point defect", "of": {"defect": "Ba vacancy"}, "method": {"name": "r²SCAN supercell at one k-point, searched from several starting structures in PBEsol, corrected for its size, and set against HSE06's band edges", "program": "VASP 6.6.1, with our DFT code for the band edges and the permittivity, and pydefect 0.10.1 for the correction", "known_error": "This sort of defect wasn't checked systematically, but donors' levels deeper than 0.1 eV were 0.4 eV from measured ones on average, and anion vacancies' 0.6 eV, and localised holes were up to 0.8 eV too deep; formation energies were 0.5 eV off for Schottky and Frenkel pairs, nearly all in halides, and a like calculation of neutral oxygen vacancies was 0.8 eV off."}, "notes": ["Charges from +4 to −2 were calculated, in a supercell of 70 atoms whose images lie 10.2 Å apart. There, at one mean-value k-point, away from Γ, VASP relaxed 49 defect structures with PBEsol, and then, with r²SCAN, the best at each charge that the defect held. A relaxation stops, often at its first step in the second functional, once it is predicted to gain under 4 meV more in the first or 8 meV in the second, and that gain is counted. One that runs out of steps may have up to 50 meV left. The size correction (after Kumagai and Oba) uses a static permittivity of 10.5 to 13.6 by axis.", "At a charge of 0 or above, the vacancy's holes can bond the anions around it in many ways. So further starting structures brought those anions together, or moved one towards the empty site. The most promising new structures, if any, were also relaxed in r²SCAN, and count where it finds them clearly lower. A still lower one isn't ruled out.", "The remaining notes are on the crystal's structure and ground state.", "The gap in r²SCAN is typically 20 to 30% too narrow, by our tests."], "caution": "Some of these results are doubtful; see the notes after them.", "structure": {"cell": {"a": 6.379, "b": 4.352, "c": 8.09, "beta": 101.19}, "sites": [["Ba", "2e", 0.2315, 0.25, 0.4267], ["In", "2e", 0.3457, 0.25, 0.8684], ["In", "2e", 0.8442, 0.25, 0.8883], ["O", "2e", 0.0396, 0.25, 0.6946], ["O", "2e", 0.1454, 0.25, 0.0702], ["O", "2e", 0.5593, 0.25, 0.6895], ["O", "2e", 0.6376, 0.25, 0.0693]], "relaxed_in": "r²SCAN", "starting_structure": "a calculated one from the Open Quantum Materials Database"}, "values": {"host_band_gap_eV": 3.7, "stable_charges": null, "transition_levels": [{"charges": "+3/+2", "above_valence_band_eV": null, "below_conduction_band_eV": null}, {"charges": "+2/+1", "above_valence_band_eV": null, "below_conduction_band_eV": null}, {"charges": "+1/0", "above_valence_band_eV": null, "below_conduction_band_eV": null}, {"charges": "0/-1", "above_valence_band_eV": null, "below_conduction_band_eV": null}, {"charges": "-1/-2", "above_valence_band_eV": 1.12, "below_conduction_band_eV": 2.58, "kind": "hole localised at the defect"}], "formation_energy_with_fermi_level_at_valence_band_top_eV": {"+3": 3.48, "+2": null, "+1": 3.58, "0": null, "-1": 4.84, "-2": 5.96}, "formation_energy_with_fermi_level_in_mid_gap_eV": 2.25, "growth_for_these_energies": {"favours_the_defect": "most", "chemical_potentials_from_elements_at_0_K_eV": {"Ba": -4.84}, "in_equilibrium_with": ["O₂ gas at 1000 K and 1 bar", "solid In₂O₃ from the Materials Project"]}, "opposite_growth": {"chemical_potentials_from_elements_at_0_K_eV": {"Ba": -2.52}, "in_equilibrium_with": ["solid BaIn₇ (structure by analogy)", "solid Ba₃In₂O₆ from the Materials Project"], "adds_to_formation_energy_eV": 2.32}, "unpaired_electrons": {"+3": 1, "+1": 1, "0": 0, "-1": 1, "-2": 0}, "capture_of_a_carrier": {"charge_before": -1, "captures": "electron", "zero_phonon_line_eV": 2.58, "relaxation_energy_eV": 0.96, "mean_phonon_energy_meV": 42, "huang_rhys_factor": 23.0, "classical_barrier_to_nonradiative_capture_eV": 0.68, "emission_peak_if_radiative_eV": 1.62, "emission_width_at_300_K_eV": 0.58}}, "ground_state": {"method": "r²SCAN", "program": "our DFT code", "energy_above_hull_meV_per_atom": 0, "magnetic_order": "none"}, "notes_on_the_results": {"notes": ["Aligned by the mean electrostatic potential, HSE06's valence-band top lies 0.72 eV below r²SCAN's, and its conduction-band bottom 0.21 eV above r²SCAN's, whose gap is 2.78 eV with the supercell's settings. Unless it is said below, a deep level stays put while those edges move, so its depth changes by that edge's shift.", "The level (+2/+1) isn't given: a further electron may well be held like the one before it, but this method can't show how deeply. Whatever that state's energy, the charges +3 and +1 cross 0.05 eV above the valence-band top and 3.65 eV below the conduction-band bottom. The charge of +1 may not be stable at all, since the state at a charge of +2 may lie lower. The charges' crossing (+1/−2) lies 0.79 eV above the valence-band top. At the level (−1/−2) the hole is localised on a single O (one with 2 Ba and 2 In neighbours). Its energy is taken from the orbital that it empties, in the distorted cell with that orbital filled, since r²SCAN would spread it out, and moves with the valence-band top from r²SCAN to HSE06.", "At a charge of −2, its 7 nearest O (at first 2.68 to 2.83 Å away) move about 0.15 Å outwards. At a charge of +1, with one unpaired electron and 92% of the atoms' spin on two O, one O atom nearby moves 2.1 Å, and then has 1 O at 1.36 Å. At a charge of +3, with one unpaired electron and 95% of the atoms' spin on two O, one O atom nearby moves 2.0 Å, and then has 1 O at 1.34 Å, and 4 atoms have between them formed 2 O–O bonds of 1.34 to 1.55 Å. At a charge of −1 the defect has the localised hole. 81% of its orbital is on one O. The O's 2 bonds to In, of 2.13 Å, lengthen by 0.10 Å, and its 2 bonds to Ba, of 2.59 to 2.73 Å, lengthen by between 0.10 and 0.17 Å.", "At a charge of 0 it or the atoms near it can rearrange, but the best such structure that was found misses being stable by 0.52 eV where it comes nearest: its 7 nearest O (at first 2.68 to 2.83 Å away) move by up to 0.2 Å outwards and 0.5 Å inwards, and two O have formed a bond of 1.56 Å.", "At a charge of −1 the defect can capture an electron from the conduction-band bottom, which frees 2.58 eV. The atoms then move, by 3.3 amu^½ Å in mass-weighted distance, and give 0.96 eV to phonons, so the emission peaks at 1.62 eV. Of that relaxation, 0.35 eV is the correction for the cell's size, mostly for the ions' polarisation beyond it. The motion and its forces are only those within the cell. By the forces that set off that motion, the phonons' mean energy is 42 meV, and so the Huang–Rhys factor is 23. That makes the band 0.47 eV wide at half its height in the cold, and 0.58 eV at 300 K. The two states' parabolas cross 0.68 eV up, which is the classical barrier to capture without light. Any error in HSE06's gap passes into these energies. Stiff modes rule the phonons' mean energy, so the Huang–Rhys factor is a lower bound. In our tests in GaN, this method's emission peaks were 0.15 to 0.9 eV too low.", "These further numbers aren't settled. A state at a charge of +2 isn't counted, since this method can't put a further, loosely held hole on the same footing as the trapped first one. If it is counted, then by r²SCAN's own states, at +4, +3, +2, +1, 0, −1 and −2, without the trapped one, the metastable (+3/+2) lies 0.28 eV above the valence-band top. A carrier in a wide orbital is counted from its band edge there, and moves with it from r²SCAN to HSE06. The energy of so spread a hole depends on the cell. At its one k-point, the perfect crystal's highest filled level lies 0.05 eV below the valence-band top.", "The closed shell at a charge of 0 came out unstable beside a stable open one, from whose structure it wasn't started. So a lower form or spin of it may have been missed, and its energy and levels aren't settled. There is only a bound on the energy at a charge of +2, so the levels on either side aren't settled. By this method a hole also traps itself in the perfect crystal, by 0.34 eV, so no more than the rest of its depth binds it to the defect.", "These numbers aren't settled, and are only for information. The charges that came out stable are +3, +1, −1 and −2. With the Fermi level at the valence-band top, the formation energy came out at 6.93 eV or less at a charge of +2 and 4.73 eV at 0. A bound isn't a run's energy, but that of the next charge with a weakly bound carrier added. Counted from the valence-band top, the runs put the level (+3/+1) at 0.05 eV and the level (+1/−1) at 0.62 eV.", "O₂ is taken as no richer than at 1000 K and 1 bar, and all else is at 0 K. With the Fermi level less than 0.72 eV below the conduction-band bottom its energy is below zero, so it would form until it had pushed the Fermi level back.", "Only the nearest neighbours are listed, so longer bonds may be left out. HSE06 often makes so wide a gap too narrow, by a few tenths of an eV or, in the widest, by over 2 eV, so levels may lie further from one edge or both than is given, and one just inside the true gap may be missed. The edges' error also passes into the formation energies of charged states, and of those with a shallow or localised carrier."]}, "run_times": {"this_property": ["Our DFT code, r²SCAN single point (14 atoms, 48 k-points): 9 s on 4 vCPUs (AMD EPYC).", "Our DFT code, HSE06 single point with band energies (14 atoms, 50 k-points, bands at 1 k-point): 73 s on 16 vCPUs (AMD EPYC).", "Our DFT code, r²SCAN single point with band energies (14 atoms, 80 k-points, bands at 4 k-points): 11 s on 4 vCPUs (AMD EPYC).", "Our DFT code, r²SCAN DFPT Γ-point phonons, permittivity and Born charges with their ground state (14 atoms, 72 k-points, further k-points of its own for the field's response): 38 s on 16 vCPUs (AMD EPYC).", "pydefect, finite-size charge corrections, 54 runs: 2 to 5 s each on 4 vCPUs, summing to 2.2 min.", "Its runs, timed or not, include those on the perfect crystal, and any on an element, but not those behind its hull of competing phases."]}}